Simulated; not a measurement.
{"formula": "Co2O(PO4)", "space_group": "C2/c", "property": "electronic permittivity and Born charges", "method": {"name": "HSE06 perturbation theory, with the ions held, on the structure from r²SCAN+U (U = 2.3 eV on Co), in its magnetic order", "program": "dft", "known_error": "In our tests of HSE06 on 15 magnetic insulators, beside four in which it gave no value or didn't finish, the electronic permittivity was typically 6% from the measured one, and no crystal's mean error was much over 10%, except in two compounds of Eu, whose values were 20 and 51% too high."}, "notes": ["The indices and the reflectance, at normal incidence, hold well below the gap and above the vibrations, and the polarisability is by Clausius and Mossotti's relation. A single permittivity is a mean over directions, and the single index and the reflectance follow from the mean electronic permittivity. The principal indices are listed lowest first, and the birefringence is their spread.", "Tensors have x along a and y in the plane of a and b, and a Born tensor is that of the atom at its site's listed position, with a row for each direction of the field. An element's sites are numbered in the structure's order.", "The structure's stability wasn't tested in HSE06.", "The remaining notes are on the crystal's structure and ground state.", "In our tests on oxides, the gap in r²SCAN with a U missed measured ones by 0.5 eV on average, and was about as often too wide as too narrow.", "r²SCAN+U can choose the wrong magnetic order, or give one to a crystal that really has none."], "caution": "Some of these results are doubtful; see the notes after them.", "values": {"electronic_permittivity": 4.63, "refractive_index": 2.15, "principal_refractive_indices": [1.985, 2.047, 2.397], "birefringence": 0.412, "reflectance_below_the_gap": 0.133, "electronic_polarisability_Å3_per_formula_unit": 11.3, "electronic_permittivity_tensor": [[4.45, 0, -0.81], [0, 4.19, 0], [-0.81, 0, 5.24]], "born_charges_e": [{"site": "Co1", "mean": 4.57, "tensor": [[4.43, 1.15, -1.35], [0.49, 3.62, -0.3], [-1.52, -1.31, 5.67]]}, {"site": "Co2", "mean": 2.01, "tensor": [[1.93, -0.37, 0.08], [-0.18, 2.23, 0.12], [0.04, 0.04, 1.87]]}, {"site": "P", "mean": 4.21, "tensor": [[4.37, 0, -0.05], [0, 4.37, 0], [0.1, 0, 3.88]]}, {"site": "O1", "mean": -2.8, "tensor": [[-2.19, 0, 1.16], [0, -1.72, 0], [1.62, 0, -4.49]]}, {"site": "O2", "mean": -1.97, "tensor": [[-1.96, 0.55, 0.71], [0.52, -2.2, -0.71], [0.71, -0.83, -1.76]]}, {"site": "O3", "mean": -2.02, "tensor": [[-2.31, 0.62, -0.63], [0.63, -2.05, 0.63], [-0.82, 0.73, -1.71]]}]}, "structure": {"cell": {"a": 7.55, "b": 7.575, "c": 6.999, "beta": 120.05}, "sites": [["Co", "4a", 0, 0, 0], ["Co", "4c", 0.25, 0.25, 0], ["P", "4e", 0, 0.381, 0.25], ["O", "4e", 0, 0.9049, 0.25], ["O", "8f", 0.0322, 0.2614, 0.0927], ["O", "8f", 0.1878, 0.4978, 0.8664]], "relaxed_in": "r²SCAN+U (U = 2.3 eV on Co)", "starting_structure": "a calculated one from the Materials Project"}, "ground_state": {"method": "r²SCAN+U", "program": "dft", "energy_above_hull_meV_per_atom": 20, "magnetic_order": "antiferromagnetic", "kind_of_order_is_decided_in_this_method": false}, "notes_on_the_results": {"notes": ["Where the gap without exact exchange is narrow or closed, as it is here, HSE06's electronic permittivity can be far off."]}, "run_times": {"this_property": ["HSE06 single point (16 atoms, 45 k-points, spin-polarised): 7.7 min on 16 vCPUs (Intel Xeon).", "HSE06 DFPT permittivity and Born charges with their ground state (16 atoms, 45 k-points, further k-points of its own for the field's response, spin-polarised): 15 min on 32 vCPUs (Intel Xeon).", "Together these used 10 vCPU-hours."]}}